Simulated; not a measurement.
{"formula": "AgScP2S6", "space_group": "P-31c", "property": "lattice thermal conductivity", "of": {"temperature_K": 300}, "method": {"name": "the phonons' Boltzmann equation with three-phonon, four-phonon and isotope scattering, and wave-like tunnelling between branches, on forces from r²SCAN+rVV10", "program": "The DFT code, phono3py 4.13 and FourPhonon 1.3, with our own scripts for the force constants", "known_error": "In our tests near 300 K, some in PBEsol, crystals that were too anharmonic for this method or had imaginary modes came out at 0.3 to 4 times the measured value."}, "notes": ["Wavevectors q are in the reciprocal axes of the conventional cell.", "The remaining notes are on the crystal's structure and ground state.", "r²SCAN+rVV10 puts Cu's and Ag's filled d levels too high, so such a compound's gap is typically 0.6 to 1.1 eV too narrow, and can close."], "caution": "Some of these results are doubtful; see the notes after them.", "values": {"conductivity_W_per_m_K": null}, "structure": {"cell": {"a": 6.163, "c": 12.914}, "sites": [["Ag", "2c", "1/3", "2/3", 0.25], ["Sc", "2a", 0, 0, 0.25], ["P", "4f", "1/3", "2/3", 0.6644], ["S", "12i", 0.0303, 0.3383, 0.6209]], "relaxed_in": "r²SCAN+rVV10", "starting_structure": "a measured one from the Crystallography Open Database"}, "ground_state": {"method": "r²SCAN+rVV10", "program": "dft", "energy_above_hull_meV_per_atom": 0, "magnetic_order": "none"}, "notes_on_the_results": {"notes": ["The conductivity isn't settled, since at 300 K the calculated widths of its phonons are on average 14.1% of their frequencies, and we trust this perturbation theory only up to 8%. Without four-phonon scattering, whose calculated rates are unsure once they are so high, the mean width would be 7.3%. The fitted force constants give no imaginary phonon.", "Much of the heat would pass by tunnelling between modes, which this method overestimates in a crystal of weakly bound layers, chains or molecules. The solution itself came to 0.55 W/(m K), as a mean over directions. That and the figures below may be far off, and count as no values. In our tests, crystals that were too anharmonic mostly came out at 0.4 to 0.9 times their measured conductivities, but CuI at 4 times. The force constants were fitted to the forces in 70 randomly displaced supercells, with Born charges found by perturbation theory with r²SCAN.", "By direction, the solution came to 0.67 W/(m K) in the plane of a and b, and 0.30 along c. The lowest isn't settled, since much of it is tunnelling between modes, which this method overestimates across weakly bound layers or chains.", "The heat capacity is 1.67 MJ/(m³ K). In displacements as large as classical thermal motion's, the cubic forces are 17% of the harmonic ones. The strongest bonds set that figure, which says little of a loosely held atom. Over all the modes, most of which carry little heat, the phonons' widths are on average 14.1% of their frequencies, and would be 7.3% without four-phonon scattering. Four-phonon collisions make 29% of the scattering of those that carry the heat.", "Half of the heat is carried by phonons below 87 cm⁻¹, and nine tenths below 343, in a spectrum that reaches 602 and whose widest gap runs from 449 to 560. Half is carried by free paths of over 1.8 nm, in modes that hold 3.3% of the heat capacity. Half is carried by phonons that are faster than 1.6 km/s, and half by those that live longer than 1.2 ps. These medians follow whichever modes still carry the heat, so more scattering can raise them.", "By frequency, in steps of 100 cm⁻¹ from zero, the shares of the heat are 55, 11, 13, 15, 0 and 7%. By branch, counted from the lowest at each wavevector, the first 6 carry 8, 10, 8, 1, 5 and 1%, and the other 54 together 68%.", "These are the 8 modes with the largest shares of the heat on this mesh of 405 wavevectors, each with its number of equivalent wavevectors, its frequency, speed and lifetime, and their joint share: branch 3 at q = (0, 0, 1/5), ×2, 16 cm⁻¹, 2.7 km/s, 39 ps, 6.1%; branch 5 at q = (1/9, 0, 0), ×6, 34 cm⁻¹, 3.6 km/s, 2.9 ps, 3.4%; branch 2 at q = (1/9, 0, 0), ×6, 20 cm⁻¹, 2.4 km/s, 5.8 ps, 3.1%; branch 1 at q = (0, 0, 1/5), ×2, 9 cm⁻¹, 1.6 km/s, 51 ps, 3.0%; branch 2 at q = (0, 0, 1/5), ×2, 9 cm⁻¹, 1.6 km/s, 51 ps, 3.0%; branch 1 at q = (1/9, 0, 0), ×6, 12 cm⁻¹, 1.5 km/s, 12 ps, 2.4%; branch 2 at q = (1/9, 0, 1/5), ×12, 21 cm⁻¹, 2.4 km/s, 3.1 ps, 2.4%; branch 1 at q = (1/9, 0, 1/5), ×12, 17 cm⁻¹, 1.6 km/s, 3.2 ps, 1.2%. The modes nearest Γ also stand for the longer waves that the mesh misses, so their shares, and those of the lowest frequencies, depend on the mesh. The four-phonon rates are sampled at random, so the lifetime and share of a mode that is scattered mostly that way can be far off.", "It would be 35% higher without four-phonon scattering, 1% higher with one isotope of each element, and the same by relaxation times, which treat every collision as resisting the flow. Tunnelling between modes gives 42% of it, or 0.23 W/(m K), which is left out of the shares of the heat above. Our own correction for the longest sound waves, which phono3py's mesh samples poorly, gives 5% of the conductivity. In grains of 100 nm, whose walls scatter every phonon, it is 0.52 W/(m K), or 95% as much. Of the heat in those grains, tunnelling aside, half is carried below 99 cm⁻¹ and nine tenths below 344, and the lowest three branches carry 20%. Tunnelling isn't calculated again for the mean values without four-phonon scattering, with one isotope of each element and in grains, but is held at 0.23 W/(m K).", "By the fitted force constants, the lowest optical mode at Γ is 28 cm⁻¹, moving the atoms mostly perpendicular to c, with 50% of its kinetic energy on Ag, 32% on S and 10% on P; and the lowest mode of the waves that double the cell, at A, is 20 cm⁻¹, moving the atoms mostly perpendicular to c, with 41% of its kinetic energy on S, 36% on Ag and 13% on P. Under 40 cm⁻¹ the fit can be off by tens of cm⁻¹, and can hide a weak instability.", "At 300 K its phonons are strongly damped. Heat then also shifts their frequencies, which is left out, and can change the value by a third or more.", "A separate calculation of its harmonic spectrum, by frozen waves, found no imaginary mode at its own wavevectors."]}, "run_times": {"this_property": ["Drawing of randomly displaced supercells: 1 s on 4 vCPUs (AMD EPYC).", "r²SCAN+rVV10 single point, 74 runs: from 10 s (60 atoms, 6 k-points) to 36 s (100 atoms, 8 k-points) on 16 vCPUs, summing to 25 min.", "r²SCAN DFPT permittivity and Born charges with their ground state (20 atoms, 48 k-points, further k-points of its own for the field's response): 28 s on 16 vCPUs (AMD EPYC).", "phono3py and FourPhonon, phonon Boltzmann transport with three-phonon scattering and randomly sampled four-phonon processes, after a fit of force constants to given forces (20 atoms, 405 three-phonon q-points): 5.2 min on 16 vCPUs (AMD EPYC).", "Together these used 8.1 vCPU-hours."]}}